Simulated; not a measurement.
{"material": "amorphous As₂₀Te₅₃S₂₇", "nominal_atomic_percent": {"As": 20.0, "S": 27.0, "Te": 53.0}, "how_its_cells_were_made": "A learned potential (a NEP) cooled 6 melts of about 100 atoms (starting temperature 1200 K) at 0.7 K/ps, under 0.3 GPa, and another, PET-MAD, annealed them. VASP, in r²SCAN+rVV10 without spin, then relaxed each glass's atoms and volume at 0 K. The melts were cooled under a load, which was chosen to bring six trial glasses near their measured densities. So fast a quench leaves more disorder than a real glass has, and the composition may really crystallise or unmix.", "cell": "Number 5 of 6. One cell's values scatter about the glass's.", "atoms_in_the_cell": {"As": 20, "S": 27, "Te": 53}, "structure": {"method": "A learned potential's quench, last relaxed in r²SCAN+rVV10 by our DFT code.", "cubic_cell_side_angstrom": 14.751, "positions_angstrom": {"As": [[4.14, 12.01, 10.1], [13.67, 11.15, 9.02], [0.44, 5.58, 11.7], [10.08, 10.1, 13.76], [0.33, 8.11, 9.3], [0.8, 5.03, 7.31], [7.2, 8.42, 5.63], [13.36, 9.21, 1.09], [10.8, 9.74, 3.77], [12.25, 3.51, 11.77], [8.21, 9.62, 1.34], [3.5, 12.02, 13.68], [13.49, 13.02, 1.33], [1.65, 0.43, 2.62], [5.67, 5.81, 6.87], [1.23, 11.79, 3.29], [3.93, 0.43, 9.05], [5.34, 11.14, 1.73], [14.31, 2.22, 9.09], [0.1, 14.69, 6.78]], "S": [[5.54, 13.82, 9.99], [9.41, 11.09, 2.62], [4.91, 13.41, 14.72], [12.81, 13.69, 6.62], [6.3, 9.26, 2.64], [11.0, 11.16, 5.51], [11.48, 3.53, 9.6], [5.62, 6.9, 4.9], [14.37, 14.25, 3.13], [14.24, 6.02, 8.93], [12.88, 10.35, 3.03], [14.45, 10.86, 6.88], [1.73, 0.21, 0.37], [7.24, 7.34, 7.62], [14.2, 2.37, 11.4], [12.97, 9.0, 9.34], [0.79, 11.16, 10.22], [3.66, 1.88, 10.74], [2.91, 13.3, 3.06], [7.16, 11.35, 0.34], [0.58, 11.72, 1.06], [0.65, 7.84, 11.55], [4.93, 11.18, 12.04], [0.41, 0.11, 9.02], [1.51, 3.24, 8.57], [3.88, 10.15, 0.2], [12.94, 5.66, 12.08]], "Te": [[1.52, 12.41, 6.68], [4.48, 0.22, 12.52], [1.51, 5.63, 3.59], [4.02, 7.71, 12.13], [12.69, 10.78, 13.79], [9.76, 14.4, 9.13], [13.11, 4.31, 6.39], [9.86, 2.17, 0.37], [3.47, 6.74, 8.21], [8.46, 8.93, 10.53], [11.51, 7.61, 6.84], [14.09, 4.01, 0.43], [12.42, 13.24, 10.92], [0.26, 12.95, 12.08], [9.03, 4.13, 6.03], [5.62, 10.71, 6.29], [8.41, 14.63, 5.41], [1.29, 5.68, 14.29], [7.7, 2.08, 11.25], [5.52, 6.14, 0.38], [2.74, 9.07, 5.78], [11.38, 0.21, 12.79], [4.04, 0.24, 5.53], [5.23, 3.76, 3.3], [7.69, 0.72, 14.07], [11.27, 0.76, 7.11], [8.94, 11.44, 11.83], [9.96, 6.49, 4.84], [2.89, 9.69, 3.09], [6.68, 7.58, 12.91], [13.84, 3.25, 3.94], [9.9, 9.88, 7.28], [7.54, 4.06, 9.29], [6.4, 3.62, 13.28], [4.95, 1.47, 1.8], [0.41, 7.52, 5.27], [3.83, 2.52, 14.08], [12.5, 5.47, 2.24], [9.39, 4.73, 14.21], [6.18, 13.86, 4.03], [7.95, 5.8, 1.63], [5.56, 10.06, 8.99], [11.74, 1.35, 3.7], [9.66, 13.36, 14.33], [3.13, 3.9, 5.11], [5.43, 1.77, 7.34], [3.83, 5.43, 10.62], [9.91, 5.35, 9.79], [9.37, 2.83, 3.59], [8.08, 12.76, 7.53], [10.25, 7.86, 12.41], [11.29, 7.63, 0.87], [14.15, 0.23, 14.3]]}}, "density": {"method": "The volume that VASP's r²SCAN+rVV10 gave after the learned potential's quench.", "known_error": "It was about 4% under the measured density in 32 chalcogenide glasses and films.", "g_per_cm3": 4.72}, "thermal_conductivity": {"method": "Calculated by the harmonic theory of Allen and Feldman, in r²SCAN+rVV10 without spin, by our plane-wave PAW DFT code. That relaxed the cell's atoms again at its volume, to 0.003 eV/Å, and found its force constants by perturbation theory, at 300 eV and Γ. They were interpolated to 4×4×4 wavevectors, with the long-ranged forces of the Born charges. A mode's diffusivity sums its couplings to the others by the heat flux, and we gave that sum's delta function a Gaussian's standard deviation of 0.36 meV, which is four spacings of the lower half of the modes. The modes have Bose–Einstein statistics, and the structure is frozen at every temperature. Anharmonicity, the long free paths of sound waves, any electrons' heat and a film's interfaces are left out.", "known_error": "It usually reads low, and it failed its check on changes. For about 35 chalcogenide glasses and films at room temperature, it gave a median of about 0.75 of the measured value, and 0.6 to 1.15 for eight in ten. Most bulk selenides read about 0.7, as did Ge₂Sb₂Te₅, the best-measured film, while one laboratory's films and two Te-rich glasses mostly read high. It followed the changes among bulk Ge–Ga–Se glasses, but among like tellurides it did worse than assuming none. Other temperatures are unchecked, and many such glasses soften or crystallise below 600 K.", "at_300_k_w_per_m_k": 0.131, "along_x_y_and_z_at_300_k_w_per_m_k": [0.117, 0.135, 0.142], "by_temperature_w_per_m_k": {"100 K": 0.121, "150 K": 0.127, "200 K": 0.129, "250 K": 0.131, "300 K": 0.131, "400 K": 0.132, "500 K": 0.133, "600 K": 0.133}}, "dielectric_response": {"method": "Perturbation theory in r²SCAN+rVV10 by our DFT code, on one shifted k-point, with the ions' part from the harmonic modes at Γ. One soft mode can dominate that part in a cell.", "known_error": "These weren't checked against measurements, and defect levels in a quenched cell's gap can inflate them. In 99 chalcogenide cells the electronic constant was a median 6% above that of a method in VASP, and the static one 9%. In this cell, the program warned that the k-points may be too few for this response.", "electronic_dielectric_constant": 12.3, "static_dielectric_constant": 22.0, "mean_born_charges_e": {"As": 2.26, "S": -1.81, "Te": 0.07}}, "run_times": ["r²SCAN+rVV10 relaxation, perturbation theory with a field and Allen–Feldman sums in our DFT code (100 atoms): 1,136 s on 16 vCPUs (AMD EPYC)."]}